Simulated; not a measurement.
{"compound": "C24H43O5Sb", "formula": "C24H43O5Sb", "g_per_mol": 533.4, "smiles": "CC[O][Sb]12([O]C(C(C)(C)C)=CC(C(C)(C)C)=[O+]1)[O]C(C(C)(C)C)=C[C-](C(C)(C)C)[O]2", "crystal": "The start is a measured structure (at 170 K, Horley et al., 2002, doi:10.1039/b208110e; COD 7012158). Some of its sites were disordered, and only one of each was kept. As it's used here, it's in C2/c and is made of molecules, with 4 C24H43O5Sb in a primitive cell.", "method": "Plane-wave PAW DFT in VASP 6.6.1, at 520 eV, without spin–orbit coupling. rev-vdW-DF2 relaxed the crystal, with its cell and in its starting symmetry unless a mode at Γ proved clearly unstable, and the free molecule. r²SCAN-D4, r²SCAN+rVV10 and, in all but the dearest crystals, PBE0-D4 are single points on those structures. The compound is taken to stay this crystal and to evaporate whole: melting, other crystal forms, the loss of a ligand and decomposition weren't calculated, so a value doesn't show that it can be sublimed. Each molecule is in a cube that keeps it over 9 Å from its images, with a dipole correction. The crystal's k-mesh is 2×1×1 for its energies, in a primitive cell of 11.6×14.4×18.3 Å, and repeats over at least 10.5 Å for its relaxation. PBE0's exact exchange is cut off at 7 Å in both phases. No larger or smaller molecule was tried in the vapour. Its vibrations weren't calculated, so it has no vapour pressure, and the crystal's stability is untested.", "known_errors": ["In a check against measurements, rev-vdW-DF2 met our marks for enthalpies and temperatures, but missed our mark for changes between like compounds. They're mostly halides, carbonyls, cyclopentadienyls and β-diketonates, with no amide or alkoxide. Some vibrations, single points and gases' shapes were redone after its first scores.", "On 69 measured crystals the enthalpy's mean error was 13% in rev-vdW-DF2, 13% in r²SCAN-D4, 19% in r²SCAN+rVV10 and 11% in PBE0-D4, with biases of +8%, +3%, +17% and +3%. Part of that is the measurements', as two of one compound differ by 13% on average, in the 39 that have several. In rev-vdW-DF2 the change between 92 like pairs was off by 14 kJ/mol (81% of its mean size), with the right sign in 40 of the 53 changes of 10 kJ/mol or more.", "On 29, the kelvins at which a measured pressure is reached were off by 8%, 12%, 8% and 12%, in that order of methods, and the pressures by a mean 1.0, 1.6, 1.0 and 1.7 powers of ten. For the 16 metal-organics, hypothetical packings included, log10 of the calculated pressure over the measured one averaged +1.2, +1.9, +0.1 and +2.4, and 9 M(acac)3's entropies of sublimation were 12 to 20% too high, which r²SCAN+rVV10's high enthalpies offset.", "Hypothetical packings were off by 24% in 25 enthalpies and 15% in 6 temperatures, in rev-vdW-DF2. The worst temperature, ZrBr4's, was off by -44%.", "A second DFT program, our DFT code, repeated 44 early crystals' static energies on the same structures. It differed by a mean 1.5% in r²SCAN+rVV10, but was always lower in rev-vdW-DF2: by 4 to 7% for compounds with carbon, and by up to 18% for halides.", "In small crystals, 680 eV (six tested) or finer grids (five) moved the static energies by 0.6% at most. Another 3 Å on the least vacuum and the mesh's least repeat (eleven) moved them by up to 0.3%, or 2% in SbI3. A larger cell for the vibrations moved six crystals' entropies by up to 1.6%, and their lowest optical modes by up to 7%, but in 39 whose first cell had forces of over 0.04 eV/Å it moved the entropy by up to 6%, and in 17 of those a low mode by 10 to 58%. ", "For a random 30 early molecules of over 35 atoms, a longer search of the gas's shapes, from another seed, gained at most 0.6 kJ/mol (0.3% of the static energy). "], "spin": {"net_unpaired_electrons": "0", "about": "No other spin of the crystal's own molecule was calculated."}, "sublimation": [{"change": "C24H43O5Sb, crystal → C24H43O5Sb, gas", "static_energy_kJ_per_mol": {"rev-vdW-DF2": 147.2, "r²SCAN-D4": 126.8, "r²SCAN+rVV10": 149.1, "PBE0-D4": 124.0, "range": "25.1 kJ/mol, 18% of their mean size"}, "enthalpy_at_298_K_kJ_per_mol_guessed_as_2RT_less": {"rev-vdW-DF2": 142.2, "r²SCAN-D4": 121.9, "r²SCAN+rVV10": 144.2, "PBE0-D4": 119.0, "range": "25.2 kJ/mol, 19% of their mean size"}}], "parts_of_the_first_static_energy_kJ_per_mol": {"parting_the_rigid_molecules_in_rev-vdW-DF2": 153.4, "their_relaxing_in_the_gas_in_rev-vdW-DF2": -6.2, "the_D4_term_of_r²SCAN-D4": 96.1, "the_D4_term_of_PBE0-D4": 152.4}, "in_rev-vdW-DF2": {"mean_bonds_Å": {"measured": {"Sb–O": 2.169}, "relaxed_crystal": {"Sb–O": 2.195}, "gas": {"Sb–O": 2.194}}, "crystal": {"density_g_per_cm3": 1.341, "short_contacts_between_molecules_Å": {"Sb···H": 3.13, "Sb···C": 3.74, "H···H": 2.11}, "space_group": "C2/c", "hall_symbol": "-C 2yc", "cell_Å_and_degrees": [26.365, 11.593, 18.276, 90.0, 108.9, 90.0], "fractional_sites": "Sb 0.6287 0.6611 0.6068; O 0.5588 0.6407 0.4940; O 0.6536 0.7806 0.5350; O 0.6215 0.5911 0.7261; O 0.6925 0.7551 0.6900; O 0.5747 0.7738 0.6160; C 0.5698 0.8183 0.4361; C 0.6923 0.6958 0.8160; C 0.5389 0.7254 0.4489; C 0.6241 0.8369 0.4744; C 0.6471 0.6208 0.7953; C 0.7120 0.7565 0.7653; C 0.5288 0.9038 0.6729; C 0.9631 0.2546 0.3219; C 0.9540 0.3140 0.4499; C 0.9550 0.1047 0.4160; C 0.6232 0.9897 0.3723; C 0.6716 0.0229 0.5134; C 0.7062 0.8761 0.4396; C 0.6727 0.4993 0.9157; C 0.6126 0.6720 0.9043; C 0.5783 0.4954 0.8250; C 0.8030 0.7997 0.7588; C 0.7854 0.8391 0.8831; C 0.7408 0.9604 0.7656; C 0.5833 0.8567 0.6766; C 0.9780 0.2239 0.4081; C 0.6554 0.9316 0.4486; C 0.6276 0.5718 0.8598; C 0.7603 0.8380 0.7948; H 0.5495 0.8792 0.3908; H 0.7124 0.7091 0.8775; H 0.5086 0.9425 0.6158; H 0.5331 0.9698 0.7178; H 0.5033 0.8337 0.6821; H 0.9801 0.1914 0.2915; H 0.9770 0.3410 0.3123; H 0.9191 0.2531 0.2952; H 0.9099 0.3128 0.4241; H 0.9682 0.4019 0.4442; H 0.9648 0.2936 0.5119; H 0.9711 0.0373 0.3870; H 0.9112 0.1068 0.3883; H 0.9642 0.0795 0.4768; H 0.6103 0.9269 0.3245; H 0.6485 0.0549 0.3569; H 0.5876 0.0350 0.3767; H 0.6359 0.0635 0.5212; H 0.6956 0.0911 0.4983; H 0.6956 0.9837 0.5686; H 0.7310 0.8372 0.4942; H 0.7302 0.9417 0.4220; H 0.6955 0.8084 0.3948; H 0.7080 0.5518 0.9458; H 0.6856 0.4294 0.8848; H 0.6578 0.4593 0.9597; H 0.5975 0.6368 0.9494; H 0.5807 0.7259 0.8653; H 0.6471 0.7281 0.9326; H 0.5638 0.4646 0.8717; H 0.5880 0.4202 0.7953; H 0.5458 0.5433 0.7826; H 0.8365 0.8618 0.7742; H 0.7855 0.7963 0.6954; H 0.8188 0.7134 0.7798; H 0.7569 0.8682 0.9120; H 0.8196 0.8994 0.8998; H 0.8006 0.7533 0.9058; H 0.7096 0.9907 0.7893; H 0.7241 0.9616 0.7021; H 0.7746 0.0214 0.7836; H 0.6097 0.9271 0.6688; H 0.6032 0.8176 0.7339"}, "gas": {"C24H43O5Sb": {"search": "The learned potential OrbMol-v2 relaxed 40 shaken starts, with any groups turned, and no other isomer tried. DFT relaxed the shape that it has in the crystal's start, and the potential's lowest. The second ended lower, by 2.2 kJ/mol.", "dipole_D": 2.0, "structure_Å": "Sb -0.699 0.210 -0.588; O 0.828 1.264 -2.057; O 0.768 -1.374 -0.882; O -2.211 1.382 0.662; O -1.272 -1.306 0.838; O 0.430 1.046 0.806; C 2.322 -0.533 -2.512; C -2.147 0.035 2.622; C 1.864 0.801 -2.638; C 1.793 -1.511 -1.666; C -2.395 1.235 1.921; C -1.676 -1.154 2.063; C 2.360 1.757 2.012; C 1.647 2.412 -4.523; C 3.841 1.233 -4.237; C 3.114 2.937 -2.545; C 3.561 -3.144 -2.570; C 3.035 -3.000 -0.123; C 1.350 -3.965 -1.726; C -1.808 3.546 2.540; C -4.180 2.978 1.905; C -3.262 2.249 4.121; C -2.439 -3.518 2.175; C -2.057 -2.298 4.331; C -0.103 -2.889 2.873; C 1.829 0.800 0.957; C 2.634 1.822 -3.498; C 2.447 -2.898 -1.546; C -2.923 2.483 2.645; C -1.582 -2.449 2.882; H 3.195 -0.812 -3.090; H -2.394 0.017 3.678; H 3.437 1.591 2.175; H 1.834 1.606 2.967; H 2.208 2.800 1.695; H 2.146 3.196 -5.114; H 0.776 2.850 -4.016; H 1.289 1.635 -5.219; H 4.323 2.024 -4.833; H 3.545 0.430 -4.930; H 4.596 0.836 -3.541; H 2.265 3.377 -2.005; H 3.619 3.728 -3.121; H 3.831 2.542 -1.806; H 3.195 -3.050 -3.604; H 3.947 -4.168 -2.443; H 4.409 -2.455 -2.434; H 3.827 -2.249 0.031; H 3.475 -3.999 0.028; H 2.254 -2.842 0.633; H 0.914 -3.914 -2.737; H 0.543 -3.823 -0.994; H 1.782 -4.969 -1.590; H -1.561 3.746 1.488; H -0.890 3.205 3.045; H -2.142 4.482 3.015; H -4.532 3.918 2.357; H -4.995 2.238 1.975; H -3.963 3.154 0.844; H -3.642 3.186 4.559; H -2.377 1.949 4.703; H -4.042 1.482 4.247; H -2.349 -4.479 2.706; H -2.109 -3.657 1.136; H -3.502 -3.229 2.167; H -1.450 -1.567 4.888; H -1.965 -3.267 4.845; H -3.113 -1.990 4.386; H 0.536 -2.133 3.358; H 0.249 -3.030 1.842; H 0.009 -3.838 3.421; H 2.364 0.955 0.002; H 2.000 -0.249 1.269"}}}, "run_times": ["r²SCAN single point on a molecule, to choose its spin, in VASP (73 atoms): 68 s on 32 vCPUs (AMD EPYC).", "rev-vdW-DF2 relaxation of a crystal and its cell in VASP (292 atoms): 2,211 s on 32 vCPUs (AMD EPYC).", "single points on a crystal, up to r²SCAN+rVV10, in VASP (292 atoms): 1,587 s on 32 vCPUs (AMD EPYC).", "single points on a crystal, up to PBE0, in VASP (292 atoms): 9,709 s on 32 vCPUs (AMD EPYC).", "rev-vdW-DF2 single point on a molecule in its crystal's shape, in VASP (73 atoms): 217 s on 32 vCPUs (AMD EPYC).", "a search of a molecule's shapes, with the learned potential OrbMol-v2 (73 atoms): 278 s on 8 vCPUs (AMD EPYC).", "rev-vdW-DF2 relaxation of a molecule in VASP, 2 runs (73 atoms): 788 to 1,055 s each on 32 vCPUs (AMD EPYC).", "single points on a molecule, up to r²SCAN+rVV10, in VASP (73 atoms): 438 s on 32 vCPUs (Intel Xeon).", "single points on a molecule, up to PBE0, in VASP (73 atoms): 819 s on 32 vCPUs (Intel Xeon)."]}